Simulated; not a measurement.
{"formula": "MoRh3", "space_group": "P6_3/mmc", "property": "pair of antisites", "of": {"defect": "Mo and Rh on each other's sites", "charge": 0}, "method": {"name": "r²SCAN supercell, relaxed in a fixed cell", "program": "dft", "known_error": "It wasn't checked against measurement; in seven tests a larger cell changed it by up to 0.34 eV, and may change it by more where the two atoms aren't neighbours or leave their sites."}, "notes": ["Two nearby atoms of unlike elements, from among Mo and Rh, were exchanged in a supercell of 48 atoms that repeats every 9.5 Å, and all atoms were relaxed in the fixed cell."], "values": {"energy_to_exchange_two_nearby_atoms_eV": 1.0}, "structure": {"cell": {"a": 5.459, "c": 4.339}, "sites": [["Mo", "2c", "1/3", "2/3", 0.25], ["Rh", "6h", 0.8333, 0.6666, 0.25]], "relaxed_in": "r²SCAN", "starting_structure": "a measured one from the Crystallography Open Database"}, "ground_state": {"method": "r²SCAN", "program": "dft", "energy_above_hull_meV_per_atom": 0, "magnetic_order": "none"}, "notes_on_the_results": {"notes": ["The cheapest pair is Mo–Rh (2.68 Å), whose exchange takes 1.00 eV.", "The mean distance to the atoms that were nearest to each site goes from 2.71 to 2.72 Å with Rh on Mo's site and from 2.71 to 2.70 Å with Mo on Rh's site.", "A learned potential (PET-OMat) gave DFT its first guesses, and found no other low minimum by pushing the atoms around this pair, leaving aside any in which it goes back. Also relaxed: Mo–Rh (2.73 Å), 0.30 eV higher."]}, "run_times": {"this_property": ["The learned potential PET-OMat, relaxations of a supercell with an antisite pair (48 atoms, 2 defect positions): 22 s on 16 vCPUs (AMD EPYC).", "r²SCAN relaxation in a fixed cell, 3 runs (48 atoms, 25 k-points, 4 steps): 2.5 to 8.4 min each on 16 vCPUs, summing to 17 min.", "r²SCAN single point, 5 runs (48 atoms): from 3.7 min (25 k-points, spin-polarised) to 32 min (6×6×6 k-mesh) on 16 vCPUs, summing to 55 min.", "r²SCAN single point, 2 runs (8 atoms): 3 s (150 k-points) and 17 s (1,296 k-points) on 4 vCPUs (AMD EPYC).", "Together these used 19 vCPU-hours.", "Its runs, timed or not, include those on the perfect crystal."]}}